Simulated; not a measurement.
{"formula": "ZnAsF5", "space_group": "C2/c", "property": "point defect", "of": {"defect": "Se on As's site"}, "method": {"name": "r²SCAN supercell at one k-point, searched from several starting structures in PBEsol, corrected for its size, and set against HSE06's band edges", "program": "VASP 6.6.1, with our DFT code for the band edges and the permittivity, and pydefect 0.10.1 for the correction"}, "notes": ["Charges from +1 to −3 were calculated, in a supercell of 70 atoms whose images lie 9.5 Å apart. There, at one mean-value k-point, away from Γ, VASP relaxed 20 defect structures with PBEsol, and then, with r²SCAN, the best at each charge that the defect held. A relaxation stops, often at its first step in the second functional, once it is predicted to gain under 4 meV more in the first or 8 meV in the second, and that gain is counted. One that runs out of steps may have up to 50 meV left. The size correction (after Kumagai and Oba) uses a static permittivity of 8 to 22 by axis.", "Only the nearest neighbours are listed, so longer bonds may be left out.", "The remaining notes are on the crystal's structure and ground state.", "The gap of a halide in r²SCAN is typically 25 to 35% too narrow, by our tests."], "caution": "Some of these results are doubtful; see the notes after them.", "structure": {"cell": {"a": 7.144, "b": 7.391, "c": 7.218, "beta": 102.6}, "sites": [["Zn", "4a", 0, 0, 0], ["As", "4e", 0, 0.441, 0.25], ["F", "4e", 0, 0.9152, 0.25], ["F", "8f", 0.1027, 0.2704, 0.1307], ["F", "8f", 0.2216, 0.4242, 0.4632]], "relaxed_in": "r²SCAN", "starting_structure": "a calculated one from the Alexandria database"}, "values": {"stable_charges": null, "transition_levels": null, "formation_energy_with_fermi_level_at_valence_band_top_eV": null, "formation_energy_with_fermi_level_in_mid_gap_eV": null}, "ground_state": {"method": "r²SCAN", "program": "our DFT code", "energy_above_hull_meV_per_atom": 96, "magnetic_order": "none"}, "notes_on_the_results": {"notes": ["The band edges are HSE06's, by our DFT code, 6.5 eV apart. Aligned by the mean electrostatic potential, HSE06's valence-band top lies 0.81 eV below r²SCAN's, and its conduction-band bottom 0.47 eV above r²SCAN's, whose gap is 5.25 eV with the supercell's settings. Unless it is said below, a deep level stays put while those edges move, so its depth changes by that edge's shift.", "The defect's levels aren't settled, since at a charge of −2 and −3 the whole cell rearranged. Started from the same rearrangement, the perfect supercell gains nothing that matters in PBEsol, so the rearrangement is the defect's own, and reaches too far for this cell.", "The study goes on without counting those runs of the defect, so none of the numbers below is settled. That leaves no calculated state at a charge of −2 and −3, though one there may be stable. It may lie far lower, so any formation energy below may be far too high, and any charge beyond those that were calculated is a guess. As the Fermi level rises through the gap, the defect's charge goes from +1 to −1. (+1/−1) lies 3.26 eV above the valence-band top and 3.27 eV below the conduction-band bottom. It takes more than one electron at once (negative U), and there the charge 0 lies 0.16 eV higher. A missing state could only deepen the donor level.", "At a charge of +1, it has 5 F at 1.74 to 1.91 Å, where As had 4 F at 1.77 to 1.96 Å, and one F atom has moved 1.2 Å towards the defect's site. At a charge of −1, it has 3 F at 1.80 to 1.98 Å, where As had 4 F at 1.77 to 1.96 Å (of which 1 F is now 3.22 Å away), and one F atom has moved 1.7 Å away from the defect's site.", "Formation energy, not settled: 1.13 eV with the Fermi level in mid-gap (−2.13 eV at the valence-band top and −2.13 eV at the conduction-band bottom), under the conditions of growth that favour the defect most, with chemical potentials, counted from the elements at 0 K, of 0.00 eV for Se and −2.18 eV for As, in equilibrium with elemental Se, solid AsF₃ from the Materials Project and solid (SeF₃)(AsF₆) (structure by analogy). Where the energy is below zero, the defect would form until it had moved the Fermi level. These energies put the crystal 96 meV per atom above its competing phases of other formulas, so it is taken as level with them, which narrows the chemical potentials' range or fixes them.", "At a charge of 0 the defect can capture a hole from the valence-band top, which frees 3.43 eV. Its luminescence isn't settled, since its levels aren't, so these numbers are only for information. The atoms then move, by 10.3 amu^½ Å in mass-weighted distance, and give 2.63 eV to phonons, so the emission peaks at 0.80 eV. Of that relaxation, 0.69 eV is the correction for the cell's size, mostly for the ions' polarisation beyond it. The motion and its forces are only those within the cell. By the forces that set off that motion, the phonons' mean energy is 35 meV, and so the Huang–Rhys factor is 76. That makes the band 0.71 eV wide at half its height in the cold, and 0.93 eV at 300 K. The two states' parabolas cross 0.06 eV up, which is the classical barrier to capture without light. Any error in HSE06's gap passes into these energies. This capture is at the level (+1/0), 3.43 eV above the valence-band top and 3.11 eV below the conduction-band bottom. That isn't among the levels above, since the state at a charge of 0 misses being stable by 0.16 eV where it comes nearest. In that state, with one unpaired electron and 66% of the atoms' spin on one Se, it has 4 F at 1.76 to 2.14 Å, where As had 4 F at 1.77 to 1.96 Å.", "At a charge of −2 and −3 at least one starting structure didn't settle, or rearranged the whole cell, and is left out.", "These further numbers aren't settled. States at a charge of −2 and −3 aren't counted, since the whole cell rearranged. If they are counted, then by r²SCAN's own states, at +1, 0, −1, −2 and −3, (−1/−3) lies 2.87 eV below the conduction-band bottom, and the uncounted state at a charge of −2 misses being stable by 0.19 eV.", "The remaining notes are on the crystal's structure and ground state.", "The crystal's relaxation moved far from the starting structure."], "on_the_method": {"known_error": "Twenty donors' levels were 0.15 eV from measured ones on average, but the seven deeper than 0.1 eV were 0.4 off and the worst 1.4; formation energies were 0.5 eV off for Schottky and Frenkel pairs, nearly all in halides, and a like calculation of neutral oxygen vacancies was 0.8 eV off."}}, "run_times": {"this_property": ["Our DFT code, r²SCAN single point (14 atoms, 50 k-points): 13 s on 4 vCPUs (Intel Xeon).", "Our DFT code, r²SCAN single point (14 atoms, 240 k-points): 5 s on 16 vCPUs (AMD EPYC).", "Our DFT code, HSE06 single point with band energies (14 atoms, 45 k-points, bands at 6 k-points): 44 s on 16 vCPUs (AMD EPYC).", "Our DFT code, r²SCAN single point with band energies (14 atoms, 96 k-points, bands at 4 k-points): 29 s on 4 vCPUs (Intel Xeon).", "Our DFT code, r²SCAN DFPT Γ-point phonons, permittivity and Born charges with their ground state (14 atoms, 50 k-points, further k-points of its own for the field's response): 20 s on 16 vCPUs (AMD EPYC).", "pydefect, finite-size charge corrections, 23 runs: 2 to 3 s each on 4 vCPUs (AMD EPYC), summing to 51 s.", "Its runs, timed or not, include those on the perfect crystal, and any on an element, but not those behind its hull of competing phases."]}}